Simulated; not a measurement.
{"formula": "Sc4CoNi2Pd", "space_group": "R-3m", "property": "orbital make-up of the electronic states", "method": {"name": "r²SCAN, with Löwdin's projections of the states", "program": "our DFT code", "known_error": "In our tests on 61 crystals, our DFT code and VASP agreed within 0.05 eV on a centre and 1 point on a share nine times in ten, but another choice of orbitals often changes a share by 10 to 60% of itself, and typically moves a centre by 0.1 eV, or by 0.3 for an early metal's d and 0.7 for a metal's p."}, "notes": ["Our DFT code projects the states on free atoms' orbitals, made orthogonal by Löwdin's method, and our own script averages over energy, so counts and shares are approximate.", "A shell's centre is the mean energy of the middle 80% of its filled states, over all its element's atoms, and its marks are the means around their 10% and 90% points. Its count includes its share of the bonds, so a formally empty shell has one too.", "Energies are from the Fermi level, and states are counted down to −12 eV, or −17 for Sc 3d. A shell may have gaps between its marks, so its centre is a mean and needn't be a level. Weight in a distant band can pull a mark far out, and the centre too.", "Densities of states are of both spins, and are converged to about 5%, except beside narrow peaks and in dips. Those at the Fermi level are averaged over about 0.1 eV, so beside a steep edge they take in its tail.", "The rest of the states lies in shells that aren't named, such as most elements' outer s, or in no orbital, as between the atoms. Most metals' empty p shells aren't projected on, so their neighbours' counts and shares take in part of that weight.", "The d shell of Sc is wide enough to take in part of the neighbours' states, so its weight in the filled states and at the Fermi level can be too high.", "The remaining notes are on the crystal's structure and ground state.", "r²SCAN puts the magnetic metals Cr, Fe and Co too low in energy beside many of their compounds, so one that has been made can seem unstable, most of all where that element is among its competing phases.", "r²SCAN can give a metal moments that are too large, or that the real one lacks, and can choose the wrong order."], "values": {"filled_shells": {"Sc 3d": {"electrons_per_atom": 1.9, "centre_eV": -2.16, "lower_mark_eV": -4.1, "upper_mark_eV": -0.5}, "Co 3d": {"electrons_per_atom": 7.9, "centre_eV": -2.09, "lower_mark_eV": -3.3, "upper_mark_eV": -1.1}, "Ni 3d": {"electrons_per_atom": 8.8, "centre_eV": -2.19, "lower_mark_eV": -3.0, "upper_mark_eV": -1.4}, "Pd 4d": {"electrons_per_atom": 9.3, "centre_eV": -3.97, "lower_mark_eV": -4.5, "upper_mark_eV": -2.7}}, "states_at_the_fermi_level_per_eV_per_atom": 0.49, "mean_states_per_eV_per_atom_in_ranges_from_the_fermi_level": {"−1.5 to 0 eV": 0.74, "−0.3 to 0 eV": 0.36, "0 to 0.3 eV": 0.64, "0 to 1.5 eV": 0.92}, "shares_at_the_fermi_level_percent": {"Sc 3d": 42, "Ni 3d": 20, "Pd 4d": 5, "Co 3d": 5, "the rest": 28}, "states_at_the_fermi_level_per_eV_per_atom_of_its_element": {"Sc 3d": 0.4, "Co 3d": 0.19, "Ni 3d": 0.39, "Pd 4d": 0.2}}, "structure": {"cell": {"a": 4.513, "c": 22.099}, "sites": [["Sc", "6c", 0, 0, 0.1221], ["Sc", "6c", 0, 0, 0.3722], ["Co", "3a", 0, 0, 0], ["Ni", "6c", 0, 0, 0.2507], ["Pd", "3b", 0, 0, 0.5]], "relaxed_in": "r²SCAN", "starting_structure": "a calculated one from the Alexandria database"}, "ground_state": {"method": "r²SCAN", "program": "our DFT code", "energy_above_hull_meV_per_atom": 25, "magnetic_order": "antiferromagnetic"}, "notes_on_the_results": {"notes": ["Within 1.5 eV of the Fermi level the density of states, per eV and atom and averaged over about 0.1 eV, is highest (1.68) at −1.35 eV. It stays above half of that from −1.58 to −1.23 eV, which reaches beyond those 1.5 eV. Within 1.5 eV of the Fermi level it is lowest (0.35) at −0.15 eV."]}, "run_times": {"this_property": ["Our DFT code, r²SCAN single point with density of states (16 atoms, 9×9×9 k-mesh, 17×17×17 k-mesh for the density of states, spin-polarised): 6.1 min on 16 vCPUs (AMD EPYC)."]}}